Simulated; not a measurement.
{"formula": "C4H12N6O3", "space_group": "P-1", "property": "orbital make-up of the electronic states", "method": {"name": "r²SCAN+rVV10, with Löwdin's projections of the states", "program": "our DFT code", "known_error": "In our tests on 61 crystals, our DFT code and VASP agreed within 0.05 eV on a centre and 1 point on a share nine times in ten, but another choice of orbitals often changes a share by 10 to 60% of itself, and typically moves a centre by 0.1 eV, or by 0.3 for an early metal's d and 0.7 for a metal's p."}, "notes": ["Our DFT code projects the states on free atoms' orbitals, made orthogonal by Löwdin's method, and our own script averages over energy, so counts and shares are approximate.", "A shell's centre is the mean energy of the middle 80% of its filled states, over all its element's atoms, and its marks are the means around their 10% and 90% points. Its count includes its share of the bonds, so a formally empty shell has one too.", "What a shell has below the lowest energy that is counted, as in the 2s bands of N, O and F, is left out, so its count can be short.", "Energies are from the valence-band top, and states are counted down to −12 eV. A shell may have gaps between its marks, so its centre is a mean and needn't be a level. Weight in a distant band can pull a mark far out, and the centre too.", "The shares of the highest filled and the lowest empty state are means over any states that are degenerate with them. Those within 0.3 eV can differ, since a flatter band nearby can outweigh that state.", "The rest of the states lies in shells that aren't named, such as most elements' outer s, or in no orbital, as between the atoms.", "The remaining notes are on the crystal's structure and ground state.", "In a crystal of molecules, the gap in r²SCAN+rVV10 was typically 35 to 45% narrower than by G₀W₀ in our tests."], "structure": {"cell": {"a": 6.997, "b": 7.465, "c": 8.686, "alpha": 77.51, "beta": 73.39, "gamma": 85.83}, "sites": [["C", "2i", 0.1167, 0.3915, 0.2809], ["C", "2i", 0.2544, 0.5573, 0.9943], ["C", "2i", 0.3185, 0.6645, 0.2194], ["C", "2i", 0.3367, 0.7546, 0.4565], ["H", "2i", -0.0393, 0.4237, 0.2836], ["H", "2i", 0.133, 0.3791, 0.4035], ["H", "2i", 0.1381, 0.6506, 0.9614], ["H", "2i", 0.1339, 0.9215, 0.3687], ["H", "2i", 0.158, 0.262, 0.2399], ["H", "2i", 0.2111, 0.9952, 0.519], ["H", "2i", 0.2368, 0.423, 0.9705], ["H", "2i", 0.3372, 0.8659, 0.0102], ["H", "2i", 0.3999, 0.6107, 0.9191], ["H", "2i", 0.4114, 0.8134, 0.6488], ["H", "2i", 0.4628, 0.9059, 0.1466], ["H", "2i", 0.5167, 0.6071, 0.5866], ["O", "2i", 0.1035, 0.1384, 0.6861], ["O", "2i", 0.1235, 0.1687, 0.924], ["O", "2i", 0.3262, 0.9833, 0.7927], ["N", "2i", 0.1818, 0.0983, 0.8024], ["N", "2i", 0.2295, 0.9105, 0.4383], ["N", "2i", 0.2441, 0.5359, 0.1669], ["N", "2i", 0.3456, 0.6248, 0.3699], ["N", "2i", 0.384, 0.8202, 0.1126], ["N", "2i", 0.4329, 0.7245, 0.5719]], "relaxed_in": "r²SCAN+rVV10", "starting_structure": "a measured one from the Crystallography Open Database"}, "values": {"filled_shells": {"C 2p": {"electrons_per_atom": 2.5, "centre_eV": -5.43, "lower_mark_eV": -8.8, "upper_mark_eV": -3.7}, "H 1s": {"electrons_per_atom": 0.6, "centre_eV": -6.17, "lower_mark_eV": -9.6, "upper_mark_eV": -3.2}, "O 2p": {"electrons_per_atom": 4.5, "centre_eV": -3.31, "lower_mark_eV": -8.5, "upper_mark_eV": -0.7}, "N 2p": {"electrons_per_atom": 3.5, "centre_eV": -5.01, "lower_mark_eV": -9.2, "upper_mark_eV": -0.5}}, "shares_within_0.3_eV_of_the_valence_band_top_percent": {"N 2p": 75, "H 1s": 10, "O 2p": 7, "C 2p": 5, "the rest": 2}, "shares_within_0.3_eV_of_the_conduction_band_bottom_percent": {"O 2p": 54, "N 2p": 38, "H 1s": 2, "C 2p": 1, "the rest": 5}, "shares_of_the_highest_filled_state_percent": {"N 2p": 79, "H 1s": 10, "C 2p": 6, "O 2p": 3, "the rest": 2}, "shares_of_the_lowest_empty_state_percent": {"O 2p": 51, "N 2p": 37, "H 1s": 4, "C 2p": 2, "the rest": 7}}, "ground_state": {"method": "r²SCAN+rVV10", "program": "our DFT code", "energy_above_hull_meV_per_atom": 258, "magnetic_order": "none"}, "notes_on_the_results": {"notes": ["The remaining notes are on the crystal's structure and ground state.", "Its volume ends 6% smaller than in the measured structure from which it began. The calculation leaves out thermal and zero-point expansion."]}, "run_times": {"this_property": ["Our DFT code, r²SCAN+rVV10 single point with density of states (50 atoms, 48 k-points, 504-point k-mesh for the density of states): 70 s on 16 vCPUs (AMD EPYC)."]}}